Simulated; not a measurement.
{"formula": "Na4Fe2O5", "space_group": "P2_1/c", "property": "surface energy and band edges", "of": {"face": "(1 0 0)", "terminations": ["half a plane of O, with Na at 0.37 Å beneath it as cut", "half a plane of O, with Na at 0.45 Å beneath it as cut"]}, "method": {"name": "r²SCAN+U (U = 2.5 eV on Fe) on a slab, with HSE06 for the band edges that are marked so", "program": "dft"}, "notes": ["The cut leaves half of one plane on each side, and a face that ends in a whole plane can have very different values.", "The cut breaks 19.1 Na–O (2.30 to 3.04 Å) and 2.7 Fe–O (1.86 to 1.87 Å) bonds per nm², for the two new faces together.", "The slab's two sides differ, so its energy and stress are their means, and any pair of numbers is in the order of the terminations.", "With a U, the d or f electrons at a face may have several states, and no other was sought.", "The slab is bare and stoichiometric. A learned potential (PET-OMat) chose its cut and starting positions, from which r²SCAN+U relaxed it, with its middle held.", "The remaining notes are on the crystal's structure and ground state.", "In our tests on oxides, the gap in r²SCAN with a U missed measured ones by 0.5 eV on average, and was about as often too wide as too narrow.", "r²SCAN+U can choose the wrong magnetic order, or give one to a crystal that really has none."], "caution": "Some of these results are doubtful; see the notes after them.", "values": {"mean_surface_energy_J_per_m2": null, "ionisation_energy_eV": null, "electron_affinity_eV": null}, "structure": {"cell": {"a": 9.084, "b": 5.669, "c": 12.959, "beta": 118.18}, "sites": [["Na", "4e", 0.1064, 0.1142, 0.1239], ["Na", "4e", 0.2006, 0.5924, 0.0382], ["Na", "4e", 0.3038, 0.0732, 0.9647], ["Na", "4e", 0.3717, 0.6196, 0.8669], ["Fe", "4e", 0.0416, 0.6144, 0.1987], ["Fe", "4e", 0.4557, 0.1589, 0.797], ["O", "4e", 0.0513, 0.2398, 0.9447], ["O", "4e", 0.0807, 0.6697, 0.8213], ["O", "4e", 0.2573, 0.5123, 0.241], ["O", "4e", 0.3903, 0.0645, 0.2025], ["O", "4e", 0.4676, 0.7396, 0.0519]], "relaxed_in": "r²SCAN+U (U = 2.5 eV on Fe)", "starting_structure": "a measured one from the Crystallography Open Database", "slab": {"atoms": 132, "thickness_A": 24.0, "surface_cell": {"a": 5.67, "b": 12.96, "gamma": 90.0}}}, "ground_state": {"method": "r²SCAN+U", "program": "dft", "energy_above_hull_meV_per_atom": 9, "magnetic_order": "antiferromagnetic"}, "notes_on_the_results": {"notes": ["The slab, or the cell that it's set against, may not have kept the crystal's state of spins and orbitals, since the slab has under a quarter of that cell's gap. So its figures are unreliable, and none is given as a value."], "on_the_method": {"known_error": "None applies, since it gives no value."}}, "run_times": {"this_property": ["The learned potential PET-OMat, first guess at the structure, which DFT may not use (44 atoms): 15 s on 4 vCPUs (AMD EPYC).", "The learned potential PET-OMat, screening and relaxations of candidate slabs, 4 runs: from 3.3 min (at most 96 atoms, 1 face) to 16 min (at most 200 atoms, 8 faces) on 16 vCPUs, summing to 28 min.", "r²SCAN+U relaxation in a fixed cell, 10 runs (spin-polarised, cell with vacuum): from 67 s (88 atoms, 6 k-points, 5 steps) to 7.1 min (132 atoms, 8 k-points, 7 steps) on 16 vCPUs, summing to 36 min.", "r²SCAN+U single point, 23 runs (spin-polarised): from 25 s (44 atoms, 6 k-points, cell with vacuum) to 15 min (132 atoms, 8 k-points, cell with vacuum) on 16 vCPUs, summing to 93 min.", "r²SCAN+U single point, 2 runs (132 atoms, 50 k-points, spin-polarised, cell with vacuum): 37 to 41 min each on 32 vCPUs (Intel Xeon).", "r²SCAN+U single point with band energies, 6 runs (spin-polarised): from 38 s (44 atoms, 12 k-points, bands at 1 k-point) to 20 min (132 atoms, 8 k-points, bands at 18 k-points, cell with vacuum) on 16 vCPUs (Intel Xeon), summing to 72 min.", "HSE06 single point, 6 runs (spin-polarised): from 1.7 min (44 atoms, 12 k-points) to 27 min (88 atoms, 6 k-points, cell with vacuum) on 16 vCPUs, summing to 68 min.", "Together these used 121 vCPU-hours.", "These runs were for 6 cuts of its faces together."]}}